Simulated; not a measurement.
{"formula": "Y3FeIn2Al3", "space_group": "P-62m", "property": "plasma frequency and Fermi velocity", "method": {"name": "r²SCAN", "program": "The DFT code and BoltzTraP2 26.3.1", "known_error": "In our tests on 28 metals, its plasma frequencies missed the measured ones by 13% in the median and were mostly too high, most of all in the magnets Fe and FeSn, at 1.7 and 2.6 times the measured."}, "notes": ["BoltzTraP2 interpolated the bands from 4432 irreducible k-points. The sums over the Fermi surface are at 300 K, without spin–orbit coupling, averaged over magnetic domains. The plasma frequency is Drude's, unscreened. All electrons are taken to have one mean free path λ, which isn't calculated. Correlations that make electrons heavier are left out.", "These are the figures of the magnetic order that is given, and can change much with that order.", "The remaining notes are on the crystal's structure and ground state.", "r²SCAN puts the magnetic metals Cr, Fe and Co too low in energy beside many of their compounds, so one that has been made can seem unstable, most of all where that element is among its competing phases.", "r²SCAN can give a metal moments that are too large, or that the real one lacks, and can choose the wrong order."], "caution": "The crystal's structure or ground state is in some doubt; see the notes after the results.", "values": {"plasma_frequency_eV": 1.8, "rms_fermi_velocity_1e5_m_per_s": 3.1, "resistivity_times_mean_free_path_1e-16_ohm_m2": 49.5, "lowest_plasma_frequency_eV": 1.77, "highest_plasma_frequency_eV": 1.87, "resistivity_times_mean_free_path_along_best_axis_1e-16_ohm_m2": 44.1, "resistivity_times_mean_free_path_along_worst_axis_1e-16_ohm_m2": 52.7}, "structure": {"cell": {"a": 7.187, "c": 4.378}, "sites": [["Y", "3f", 0.4021, 0, 0], ["Fe", "1a", 0, 0, 0], ["In", "2d", "1/3", "2/3", 0.5], ["Al", "3g", 0.7753, 0, 0.5]], "relaxed_in": "r²SCAN", "starting_structure": "a calculated one from the Alexandria database"}, "ground_state": {"method": "r²SCAN", "program": "dft", "energy_above_hull_meV_per_atom": 69, "magnetic_order": "antiferromagnetic"}, "notes_on_the_results": {"notes": ["The plasma frequency is 1.77 eV in the ab plane and 1.87 along c, with a root mean square of 1.80. On their own k-mesh, these sums have 0.28 states per eV and atom at the Fermi level.", "The resistivity times λ is 52.7 × 10⁻¹⁶ Ω m² in the ab plane and 44.1 along c, with a harmonic mean of 49.5.", "The remaining notes are on the crystal's structure and ground state.", "In its magnetic order, a distortion shifts atoms by up to 0.04 Å, which is averaged out in the structure that is given."]}, "run_times": {"this_property": ["r²SCAN single point with band energies, 20 runs (18 atoms, 240 k-points, spin-polarised): from 42 s (bands at 46 k-points) to 2.9 min (bands at 560 k-points) on 16 vCPUs, summing to 39 min.", "BoltzTraP2, band interpolation and Boltzmann transport, 5 runs (18 atoms, 20 bands): from 2 s (46 irreducible k-points) to 17 s (1,680 irreducible k-points) on 4 vCPUs (Intel Xeon), summing to 32 s.", "BoltzTraP2, band interpolation and Boltzmann transport (18 atoms, 20 bands, 4,432 irreducible k-points): 67 s on 32 vCPUs (Intel Xeon).", "Together these used 11 vCPU-hours."]}}